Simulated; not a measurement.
{"formula": "NbWIr2", "space_group": "Pmmm", "property": "orbital make-up of the electronic states", "method": {"name": "r²SCAN, with Löwdin's projections of the states", "program": "our DFT code", "known_error": "In our tests on 61 crystals, our DFT code and VASP agreed within 0.05 eV on a centre and 1 point on a share nine times in ten, but another choice of orbitals often changes a share by 10 to 60% of itself, and typically moves a centre by 0.1 eV, or by 0.3 for an early metal's d and 0.7 for a metal's p."}, "notes": ["Our DFT code projects the states on free atoms' orbitals, made orthogonal by Löwdin's method, and our own script averages over energy, so counts and shares are approximate.", "A shell's centre is the mean energy of the middle 80% of its filled states, over all its element's atoms, and its marks are the means around their 10% and 90% points. Its count includes its share of the bonds, so a formally empty shell has one too.", "Energies are from the Fermi level, and states are counted down to −12 eV, or −17 for Nb 4d and W 5d. A shell may have gaps between its marks, so its centre is a mean and needn't be a level. Weight in a distant band can pull a mark far out, and the centre too.", "Densities of states are of both spins, and are converged to about 5%, except beside narrow peaks and in dips. Those at the Fermi level are averaged over about 0.1 eV, so beside a steep edge they take in its tail.", "The rest of the states lies in shells that aren't named, such as most elements' outer s, or in no orbital, as between the atoms. Most metals' empty p shells aren't projected on, so their neighbours' counts and shares take in part of that weight.", "These states are calculated without spin–orbit coupling, which would split Ir 5d and W 5d."], "structure": {"cell": {"a": 2.802, "b": 3.9, "c": 5.617}, "sites": [["Nb", "1a", 0, 0, 0], ["W", "1c", 0, 0, 0.5], ["Ir", "2t", 0.5, 0.5, 0.2563]], "relaxed_in": "r²SCAN", "starting_structure": "a calculated one from the Alexandria database"}, "values": {"filled_shells": {"Nb 4d": {"electrons_per_atom": 4.2, "centre_eV": -2.76, "lower_mark_eV": -5.7, "upper_mark_eV": -0.5}, "W 5d": {"electrons_per_atom": 4.9, "centre_eV": -3.01, "lower_mark_eV": -5.9, "upper_mark_eV": -0.5}, "Ir 5d": {"electrons_per_atom": 7.8, "centre_eV": -3.37, "lower_mark_eV": -5.6, "upper_mark_eV": -1.0}}, "states_at_the_fermi_level_per_eV_per_atom": 0.64, "mean_states_per_eV_per_atom_in_ranges_from_the_fermi_level": {"−1.5 to 0 eV": 1.01, "−0.3 to 0 eV": 0.8, "0 to 0.3 eV": 0.53, "0 to 1.5 eV": 0.53}, "shares_at_the_fermi_level_percent": {"W 5d": 31, "Ir 5d": 30, "Nb 4d": 27, "the rest": 12}, "states_at_the_fermi_level_per_eV_per_atom_of_its_element": {"Nb 4d": 0.69, "W 5d": 0.79, "Ir 5d": 0.38}}, "ground_state": {"method": "r²SCAN", "program": "our DFT code", "energy_above_hull_meV_per_atom": 55, "magnetic_order": "none"}, "notes_on_the_results": {"notes": ["Within 1.5 eV of the Fermi level the density of states, per eV and atom and averaged over about 0.1 eV, is highest (1.21) at −1.10 eV. Within 1.5 eV of the Fermi level it is lowest (0.31) at +0.85 eV."]}, "run_times": {"this_property": ["Our DFT code, r²SCAN single point with density of states (4 atoms, 819 k-points, 4,692-point k-mesh for the density of states): 33 s on 4 vCPUs (AMD EPYC)."]}}